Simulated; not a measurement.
{"material": "amorphous As₁₁Ge₅Se₈₄", "nominal_atomic_percent": {"As": 11.0, "Ge": 5.0, "Se": 84.0}, "how_its_cells_were_made": "A learned potential (a NEP) cooled 6 melts of about 100 atoms (starting temperature 1200 K) at 0.7 K/ps, under 0.3 GPa, and another, PET-MAD, annealed them. VASP, in r²SCAN+rVV10 without spin, then relaxed each glass's atoms and volume at 0 K. The melts were cooled under a load, which was chosen to bring six trial glasses near their measured densities. So fast a quench leaves more disorder than a real glass has, and the composition may really crystallise or unmix.", "cells": 6, "density": {"method": "The volume that VASP's r²SCAN+rVV10 gave after the learned potential's quench.", "known_error": "It was about 4% under the measured density in 32 chalcogenide glasses and films.", "g_per_cm3": 4.28}, "thermal_conductivity": {"method": "Calculated by the harmonic theory of Allen and Feldman, in r²SCAN+rVV10 without spin, by our plane-wave PAW DFT code. That relaxed each cell's atoms again at its volume, to 0.003 eV/Å, and found its force constants by perturbation theory, at 300 eV and Γ. They were interpolated to 4×4×4 wavevectors, with the long-ranged forces of the Born charges. Those forces are left out in cell 1, where the filled and empty levels at that k-point, which may be a defect's, lie within 0.5 eV, and the levels there are smeared by 0.05 eV. A mode's diffusivity sums its couplings to the others by the heat flux, and we gave that sum's delta function a Gaussian's standard deviation of 0.34 to 0.37 meV, which is four spacings of the lower half of the modes. The modes have Bose–Einstein statistics, and the structure is frozen at every temperature. Anharmonicity, the long free paths of sound waves, any electrons' heat and a film's interfaces are left out.", "known_error": "It usually reads low, and it failed its check on changes. For about 35 chalcogenide glasses and films at room temperature, it gave a median of about 0.75 of the measured value, and 0.6 to 1.15 for eight in ten. Most bulk selenides read about 0.7, as did Ge₂Sb₂Te₅, the best-measured film, while one laboratory's films and two Te-rich glasses mostly read high. It followed the changes among bulk Ge–Ga–Se glasses, but among like tellurides it did worse than assuming none. Other temperatures are unchecked, and many such glasses soften or crystallise below 600 K.", "numerical_tests": "In tests on about ten chalcogenide cells, another k-point moved the value at 300 K by up to 4%, and the recommended 500 eV by about 1% at most. Leaving out the Born charges' forces lowered it by 2 to 6%. VASP's force constants, with our own sum, gave 7% more in one cell. Twice the atoms moved GeSe₂'s by −1 ± 3%.", "cautions": ["Some of these results are doubtful; see the notes after them."], "at_300_k_w_per_m_k": 0.138, "its_standard_error_over_the_cells": 0.002, "by_cell_at_300_k_w_per_m_k": {"1": 0.142, "2": 0.137, "3": 0.136, "4": 0.147, "5": 0.134, "6": 0.13}, "thermal_diffusivity_at_300_k_mm2_per_s": 0.106, "by_temperature_w_per_m_k": {"100 K": 0.127, "150 K": 0.133, "200 K": 0.136, "250 K": 0.137, "300 K": 0.138, "400 K": 0.138, "500 K": 0.139, "600 K": 0.139}, "notes_on_the_results": {"cautions": ["In cells 1 and 6, some interpolated modes away from Γ are imaginary, and are left out.", "Cell 6: It had an imaginary mode of 2.3 cm⁻¹ at Γ, and was pushed along that and relaxed again."]}}, "minimum_thermal_conductivity": {"method": "Cahill and Pohl's formula, for comparison, with the speeds of sound from Voigt's averages of VASP's r²SCAN+rVV10 elastic constants. For those a learned potential proposed how the ions follow a strain.", "known_error": "It reads high. For about 35 chalcogenides, the value at 300 K was a median 1.3 times the measured one, and 1.1 to 2.1 for eight in ten. Such cells' Young's moduli average about 14% under the measured ones, so the speeds are probably a little low.", "longitudinal_and_transverse_speeds_km_per_s": [2.06, 1.08], "at_300_k_w_per_m_k": 0.24, "at_high_temperature_w_per_m_k": 0.24}, "thermodynamics": {"method": "Our harmonic sums over the same r²SCAN+rVV10 modes of our DFT code, at constant volume.", "known_error": "They weren't checked against measurements. They leave out anharmonicity, expansion, the glass transition and the configurational entropy.", "heat_capacity_j_per_g_k": {"100 K": 0.227, "150 K": 0.267, "200 K": 0.287, "250 K": 0.297, "300 K": 0.304, "400 K": 0.31, "500 K": 0.313, "600 K": 0.315}, "vibrational_entropy_at_300_k_j_per_k_and_mole_of_atoms": 43.4, "zero_point_energy_mev_per_atom": 25.3}, "vibrations": {"method": "Our sums over the same harmonic r²SCAN+rVV10 modes and Allen–Feldman diffusivities of our DFT code, with the cells pooled. A participation ratio is 1 where all atoms share a mode's energy equally.", "known_error": "They weren't checked against measurements. In four cells of various glasses, VASP's wavenumbers agreed within about 5 cm⁻¹ (root mean square). So small a cell describes the lowest band poorly, and overstates a localised mode's participation ratio.", "columns": ["per cent of the modes", "their mean diffusivity in mm²/s", "per cent of the conductivity at 300 K", "their mean participation ratio at Γ", "per cent of the infrared intensity at Γ, by the Born charges of cells 2, 3, 4, 5 and 6"], "by_wavenumber_per_cm": {"0 to 20": [3.8, 0.396, 14.7, 0.4, 0.5], "20 to 40": [10.8, 0.248, 26.6, 0.5, 1.1], "40 to 60": [11.8, 0.181, 21.2, 0.48, 2.5], "60 to 80": [10.5, 0.133, 13.7, 0.44, 3.6], "80 to 100": [9.6, 0.101, 9.5, 0.4, 3.8], "100 to 120": [8.7, 0.07, 5.9, 0.33, 4.7], "120 to 140": [6.5, 0.04, 2.5, 0.23, 3.0], "140 to 160": [1.7, 0.007, 0.1, 0.09, 1.4], "160 to 180": [0.2, 0.001, 0.0, 0.03, 0.5], "180 to 200": [2.0, 0.005, 0.1, 0.05, 4.5], "200 to 220": [4.7, 0.015, 0.7, 0.09, 19.1], "220 to 240": [7.8, 0.024, 1.7, 0.16, 18.0], "240 to 260": [9.3, 0.021, 1.8, 0.17, 15.2], "260 to 280": [9.2, 0.017, 1.4, 0.15, 11.6], "280 to 300": [2.8, 0.006, 0.1, 0.05, 7.8], "300 to 320": [0.6, 0.003, 0.0, 0.04, 2.8]}}, "dielectric_response": {"method": "Perturbation theory in r²SCAN+rVV10 by our DFT code, on one shifted k-point, with the ions' part from the harmonic modes at Γ. One soft mode can dominate that part in a cell, so these are medians over cells 2, 3, 4, 5 and 6.", "known_error": "These weren't checked against measurements, and defect levels in a quenched cell's gap can inflate them. In 99 chalcogenide cells the electronic constant was a median 6% above that of a method in VASP, and the static one 9%. In cells 4 and 5, the program warned that the k-points may be too few for this response.", "electronic_dielectric_constant": 7.79, "static_dielectric_constant": 10.3, "mean_born_charges_e": {"As": 1.71, "Ge": 2.43, "Se": -0.36}}, "run_times": ["r²SCAN+rVV10 relaxation, perturbation theory and Allen–Feldman sums in our DFT code (104 atoms): 1,068 s on 16 vCPUs (AMD EPYC).", "r²SCAN+rVV10 relaxation, perturbation theory with a field and Allen–Feldman sums in our DFT code, 5 runs (97 to 103 atoms): 924 to 2,170 s each on 16 vCPUs (AMD EPYC)."]}